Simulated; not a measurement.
{"formula": "Ti3Pd2Al3", "space_group": "Pmmm", "property": "magnetic ground state among collinear orders", "method": {"name": "r²SCAN", "program": "dft", "known_error": "On metals with no moment on V to Ni or in an f shell in our tests, it told rightly whether a magnet has a net moment or is an antiferromagnet in 4 of 7, gave moments to 7 of 18 that have no magnetic order, and made weak magnets' moments several times too large. Its competing phases and elements may have used any of our builds. Put on one zero, their energies agreed within 0.13 meV per atom in nine of ten, but about one magnetic run in fifty ended in another state."}, "notes": ["The moments are spins alone, and a site's is that within a sphere whose radius is about 0.4 of its atom's shortest bond.", "A label such as Ti1 counts that element's sites, in the structure's order.", "r²SCAN can give a metal moments that are too large, or that the real one lacks, and can choose the wrong order."], "caution": "Some of these results are doubtful; see the notes after them.", "values": {"magnetic_order": "antiferromagnetic", "kind_of_order_is_decided_in_this_method": true, "net_moment_μB_per_formula_unit": 0.0, "site_moments_μB": {"Ti1": [0.86, -0.86], "Ti2": [0.6, -0.6]}, "list_of_orders": [{"order": "the ground state's order (spins opposed in none of the Ti1–Ti2 pairs at 2.73 Å, all of the Ti2–Ti2 pairs at 3.80 Å, none of the Ti1–Ti1 pairs at 4.04 Å and all at 4.09 Å)", "energy_meV_per_magnetic_atom": -7.2}, {"order": "spins opposed in none of the Ti1–Ti2 pairs at 2.73 Å, all of the Ti2–Ti2 pairs at 3.80 Å, none of the Ti1–Ti1 pairs at 4.04 Å and none at 4.09 Å", "energy_meV_per_magnetic_atom": -6.7}, {"order": "spins opposed in none of the Ti1–Ti2 pairs at 2.73 Å, none of the Ti2–Ti2 pairs at 3.80 Å, none of the Ti1–Ti1 pairs at 4.04 Å and all at 4.09 Å", "energy_meV_per_magnetic_atom": -0.4}, {"order": "parallel spins", "energy_meV_per_magnetic_atom": 0}]}, "structure": {"cell": {"a": 4.052, "b": 4.097, "c": 7.446}, "sites": [["Ti", "1a", 0, 0, 0], ["Ti", "2s", 0.5, 0, 0.2469], ["Pd", "2r", 0, 0.5, 0.2598], ["Al", "1c", 0, 0, 0.5], ["Al", "1f", 0.5, 0.5, 0], ["Al", "1h", 0.5, 0.5, 0.5]], "relaxed_in": "r²SCAN", "starting_structure": "a calculated one from the Alexandria database"}, "ground_state": {"method": "r²SCAN", "program": "dft", "energy_above_hull_meV_per_atom": 37}, "notes_on_the_results": {"notes": ["By their coarse meshes of k-points, the list's energies can be several meV off.", "Spins are parallel out to 3.68 Å, and opposed in all of the Ti2–Ti2 pairs at 3.77 Å and in none of the Ti1–Ti1 pairs at 4.05 Å.", "This is the lowest state found from 18 collinear starts. The list's distances and energies, per Ti, are from rougher runs with fewer k-points, on the structure relaxed from parallel spins. With the two compared states relaxed and with the full k-points, this state lies 7.8 meV per Ti below parallel spins. The list leaves out further states, from +27 up."]}}